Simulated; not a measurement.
{"formula": "Co2Rh2Pt", "space_group": "C2/m", "property": "relaxed structure and formation energy", "method": {"name": "r²SCAN", "program": "dft", "known_error": "On magnetic metals in our tests, it missed measured formation enthalpies by 0.08 eV per atom and volumes by 2% on average. Its competing phases and elements may have used any of our builds. Put on one zero, their energies agreed within 0.13 meV per atom in nine of ten, but about one magnetic run in fifty ended in another state."}, "notes": ["A learned potential took the relaxation's first steps, and DFT finished it. No distortion of lower symmetry was looked for, except any that an order of spins or orbitals brings, so the crystal may be unstable against one.", "The values with spin–orbit coupling rest on a further run, with no atom moved and the spins started along c. All the others leave it out.", "The hull is built from a list of measured and predicted phases of these elements, in the same method. Most of those were relaxed by a learned potential and then loosely by DFT, which in a few left the potential's cell as it was.", "In our tests the cohesive energies of 22 transition metals missed by 0.4 eV per atom on average, and a compound carries its elements' errors in proportion.", "The states at the Fermi level are averaged over about 0.1 eV.", "The formation energy is relative to ferromagnetic fcc Co (lower in r²SCAN than its usual form), fcc Rh and fcc Pt.", "Our list of phases has no other structure of this formula, so none was compared.", "r²SCAN puts the magnetic metals Cr, Fe and Co too low in energy beside many of their compounds, so one that has been made can seem unstable, most of all where that element is among its competing phases. In our tests, the formation energies of CoSb, Co₂P, Zr₂Co, HfCo₂, FeGe, FeSi and Cr₃Si lay about 0.1 to 0.2 eV per atom above measured ones, but those of Pt's alloys with Cr or Fe (CrPt₃, FePt, FePt₃ and Fe₃Pt) lay about as far below.", "The magnetic orders were compared without spin–orbit coupling, which is strong on Rh, and can change which is lowest.", "r²SCAN can give a metal moments that are too large, or that the real one lacks, and can choose the wrong order."], "values": {"formation_energy_eV_per_atom": -0.02, "energy_above_hull_meV_per_atom": 54, "cohesive_energy_eV_per_atom": 5.22, "band_gap_eV": 0.0, "states_at_fermi_level_per_eV_per_atom": 0.93, "unenhanced_sommerfeld_coefficient_mJ_per_K2_per_mol_of_atoms": 2.18, "density_g_per_cm3": 13.06, "volume_Å3_per_atom": 13.19, "magnetic_order": "ferromagnetic", "kind_of_order_is_decided_in_this_method": true, "net_moment_μB_per_formula_unit": 6.1, "formation_energy_with_spin_orbit_eV_per_atom": -0.018, "band_gap_with_spin_orbit_eV": 0.0, "states_at_fermi_level_with_spin_orbit_per_eV_per_atom": 0.96, "dimensions_of_bonding": 3, "is_polar": false, "nearest_neighbours_Å": {"Co–Co": 2.54, "Co–Rh": 2.58, "Co–Pt": 2.65}, "neighbours": {"Co": "3 Co (1 at 2.54 and 2 at 2.72 Å), 6 Rh at 2.58 to 2.68 Å and 3 Pt (1 at 2.65 and 2 at 2.66 Å) [cuboctahedron]", "Rh": "6 Co at 2.58 to 2.68 Å, 3 Rh (1 at 2.59 and 2 at 2.73 Å) and 3 Pt (2 at 2.66 and 1 at 2.69 Å) [cuboctahedron]", "Pt": "6 Co (2 at 2.65 and 4 at 2.66 Å) and 6 Rh (4 at 2.66 and 2 at 2.69 Å) [cuboctahedron]"}, "shortest_distances_of_other_pairs_Å": {"Pt–Pt": 3.78}, "lowest_mixture_of_other_formulas": [{"formula": "Co3Pt", "space_group": "P6_3/mmc", "share_of_atoms": 0.48, "formation_energy_eV_per_atom": -0.117, "structure_is_from": "the Materials Project"}, {"formula": "Rh", "share_of_atoms": 0.4}, {"formula": "CoPt2", "space_group": "I4/mmm", "share_of_atoms": 0.12, "formation_energy_eV_per_atom": -0.152, "structure_is_from": "Alexandria"}], "energy_above_that_mixture_meV_per_atom": 54}, "structure": {"cell": {"a": 8.31, "b": 3.783, "c": 5.836, "beta": 134.02}, "sites": [["Co", "4i", 0.4036, 0, 0.2102], ["Rh", "4i", 0.1997, 0, 0.6107], ["Pt", "2a", 0, 0, 0]], "relaxed_in": "r²SCAN", "before_relaxation": {"source": "a calculated one from the Alexandria database", "space_group": "C2/m", "cell": {"a": 8.403, "b": 3.773, "c": 5.93, "beta": 134.54}, "sites": [["Co", "4i", 0.3994, 0, 0.2038], ["Rh", "4i", 0.1974, 0, 0.6051], ["Pt", "2a", 0, 0, 0]]}}, "run_times": {"relaxation_and_ground_state": ["The learned potential PET-OMat, first guess at the structure, which DFT may not use (5 atoms): 12 s on 4 vCPUs (AMD EPYC).", "r²SCAN single point, 7 runs (5 atoms): from 12 s (144 k-points, spin-polarised) to 41 s (768 k-points, spin-polarised, light settings) on 4 vCPUs (AMD EPYC), summing to 3.1 min.", "r²SCAN single point, 23 runs (spin-polarised): from 9 s to 45 s (both of those: 10 atoms, 384 k-points, light settings) on 16 vCPUs (AMD EPYC), summing to 7.9 min.", "r²SCAN relaxation, 4 runs (spin-polarised): from 17 s (5 atoms, 640 k-points, 6 steps) to 47 s (10 atoms, 648 k-points, 4 steps) on 16 vCPUs (AMD EPYC), summing to 2.2 min.", "r²SCAN single point with band energies, 2 runs (5 atoms, 1,296 k-points, bands at 407 k-points, spin-polarised): 19 to 26 s each on 16 vCPUs (AMD EPYC).", "r²SCAN single point with density of states (5 atoms, 300 k-points, 2,400-point k-mesh for the density of states, spin-polarised): 12 s on 16 vCPUs (AMD EPYC).", "r²SCAN+SOC single point with density of states (5 atoms, 300 k-points, 2,400-point k-mesh for the density of states): 37 s on 16 vCPUs (AMD EPYC).", "Together these used 3.3 vCPU-hours."]}}